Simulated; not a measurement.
{"formula": "Cs3NaPb4", "space_group": "Cmcm", "property": "band gap under pressure", "method": {"name": "r²SCAN, from cells of slightly less and more volume with the shape and atoms relaxed, at 0 K", "program": "dft", "known_error": "In our tests of r²SCAN on nine mostly stiff crystals without moments, the gap's dE/d ln V was on average 1.0 eV from the measured one and its dE/dP 7 meV per GPa, though a soft crystal's error per GPa can be many times that."}, "notes": ["The slopes leave out spin–orbit coupling, which can change them."], "caution": "The crystal's structure or ground state is in some doubt; see the notes after the results.", "values": {"gap_slope_with_pressure_meV_per_GPa": -153, "gap_slope_with_log_volume_eV": 1.76, "least_direct_gap_slope_with_log_volume_eV": 1.02, "hydrostatic_bulk_modulus_GPa": 11.5}, "structure": {"cell": {"a": 7.416, "b": 17.507, "c": 11.175}, "sites": [["Cs", "4c", 0, 0.2373, 0.25], ["Cs", "8f", 0, 0.3885, 0.5548], ["Na", "4a", 0, 0, 0], ["Pb", "8f", 0, 0.1715, 0.6137], ["Pb", "8g", 0.2179, 0.9528, 0.25]], "relaxed_in": "r²SCAN", "starting_structure": "a measured one from the Crystallography Open Database"}, "ground_state": {"method": "r²SCAN", "program": "dft", "energy_above_hull_meV_per_atom": 0, "band_gap_eV": 0.77, "band_gap_with_spin_orbit_eV": 0.71, "magnetic_order": "none"}, "notes_on_the_results": {"notes": ["With 2% less and more volume (steps of 0.02 in ln V), and the shape and atoms relaxed, the pressure changes by +0.24 and −0.22 GPa, which is a bulk modulus of 11.5 GPa. Each 1% of volume changes a by 0.38%, b by 0.28% and c by 0.34%.", "The r²SCAN gap changes by −36 meV when squeezed and by +35 meV when stretched, so dE/d ln V is 1.76 eV and dE/dP is −152.8 meV per GPa.", "The least direct gap changes by −19 meV when squeezed and by +22 meV when stretched, so its dE/d ln V is 1.02 eV and its dE/dP is −88.0 meV per GPa.", "The remaining notes are on the crystal's structure and ground state.", "Spin–orbit coupling narrows the gap in r²SCAN little, if at all. In our tests on such compounds of Pb, Bi or Po, that gap was typically 20 to 30% narrower than HSE06's, which may itself be too wide."]}, "run_times": {"this_property": ["r²SCAN relaxation in a fixed cell, 8 runs (16 atoms, 72 k-points): from 15 s (1 step) to 32 s (5 steps) on 16 vCPUs (Intel Xeon), summing to 3.2 min.", "r²SCAN single point with band energies, 3 runs (16 atoms, 45 k-points, bands at 18 k-points): 13 to 15 s each on 16 vCPUs (Intel Xeon), summing to 42 s.", "Together these used 62 vCPU-minutes."]}}